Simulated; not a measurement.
{"formula": "CoIr3", "space_group": "Pm-3m", "property": "Mössbauer parameters", "of": {"nucleus": "193Ir"}, "method": {"name": "r²SCAN", "program": "dft", "known_error": "These runs use the DFT code's usual PAW data, as the ground state did."}, "notes": ["The hyperfine field rests on the calculated magnetic order, leaves out its orbital and dipolar parts, which can be as large, and isn't given as a value. It has hardly been tested at this nucleus, and may be several times off.", "Spin–orbit coupling is left out, which can move the gradients at and beside Ir. In our tests it moved some heavy elements' by next to nothing, and Bi's in Bi₂Se₃ by over half.", "The gradients are those of the magnetic state, whose order, uneven filling of the orbitals or slight distortion can give a site a gradient or an asymmetry that the structure's symmetry forbids.", "A range runs over a site's atoms, which the magnetic state makes differ.", "The remaining notes are on the crystal's structure and ground state.", "r²SCAN puts the magnetic metals Cr, Fe and Co too low in energy beside many of their compounds, so one that has been made can seem unstable, most of all where that element is among its competing phases.", "r²SCAN can give a metal moments that are too large, or that the real one lacks, and can choose the wrong order."], "caution": "The crystal's structure or ground state is in some doubt; see the notes after the results.", "values": {"sites": {"Ir": {"isomer_shift_mm_per_s": {"from": 0.4, "to": 0.44}, "quadrupole_splitting_mm_per_s": {"from": -1.41, "to": -1.06}, "Vzz_1e21_V_per_m2": {"from": -9.12, "to": -6.85}, "asymmetry": {"from": 0.0, "to": 0.02}, "Vzz_axis": "along ⟨100⟩", "contact_hyperfine_field_T": null}}}, "structure": {"cell": {"a": 3.783}, "sites": [["Co", "1a", 0, 0, 0], ["Ir", "3c", 0, 0.5, 0.5]], "relaxed_in": "r²SCAN", "starting_structure": "a calculated one from the Alexandria database"}, "ground_state": {"method": "r²SCAN", "program": "dft", "energy_above_hull_meV_per_atom": 42, "magnetic_order": "antiferromagnetic"}, "notes_on_the_results": {"notes": ["The parameters are for atoms at rest. Velocities are for the γ ray of 73 keV. The splitting has the sign of eQVzz, for the ground level's tabulated quadrupole moment Q of +751 mb (Stone, IAEA, INDC(NDS)-0833, 2021).", "At Ir the calculation gives a contact hyperfine field of zero.", "By Löwdin's projections in the DFT code, Ir's d orbitals hold 7.93 electrons, and dxy + dx²−y² − (dxz + dyz)/2 − dz² is +0.07, with z along the axis of Vzz. These counts move charge from anions to cations, so they compare only between sites with like neighbours, and to about 0.03 electron. A positive imbalance makes Vzz more positive, but uneven p orbitals, which aren't counted, often outweigh it.", "The isomer shift is against Ir metal, from the density at the nucleus by a straight line that is fitted to the measured shifts of 7 sites. So few sites make the known error itself unsure, and five of them are complex ions, which we calculated in salts of our own choice.", "The remaining notes are on the crystal's structure and ground state.", "Another structure of this formula, one built by analogy with a form of NiIr₃, in space group I4/mmm, lies 39 meV per atom below the crystal.", "In its magnetic order, a distortion strains the crystal by up to 0.3%, which is averaged out in the structure that is given."]}, "run_times": {"this_property": ["r²SCAN single point with electric field gradients (8 atoms, 3,630 k-points, spin-polarised): 69 s on 16 vCPUs (Intel Xeon).", "r²SCAN single point with electric field gradients on a coarser k-mesh as a check (8 atoms, 1,764 k-points, spin-polarised): 3.1 min on 4 vCPUs (Intel Xeon).", "r²SCAN single point (8 atoms, 784 k-points, spin-polarised): 1.7 min on 4 vCPUs (Intel Xeon).", "Together these used 37 vCPU-minutes."]}}